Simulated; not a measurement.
{"molecule": "Mg(CF3)Cl", "what": "The cross section and rate for the ionisation of chloro(trifluoromethyl)magnesium by electrons, with its polarisability, in the gas", "formula": "CClF3Mg", "ligands": {"CF3": "trifluoromethyl"}, "about": "Each species is calculated as one molecule in vacuum, in its lowest form found. Molecules are chosen to fill series, and some have never been made.", "series": ["The ions of M(CF3)Cl, in the gas", "The ions of MgClX, in the gas", "The ions of Mg(CF3)X, in the gas", "The ions of Mg(CF3)₂₋ₙClₙ, in the gas"], "method": {"structure": "The lowest form found of the neutral, a singlet, from starts that the learned potential OrbMol-v2 proposed. It was relaxed in ωB97X-D3(BJ), in PySCF.", "cross_section": "The binary-encounter-Bethe (BEB) model of Kim and Rudd (Phys. Rev. A 50, 3954), a formula with no fitted constant, on the binding and kinetic energies of Hartree–Fock orbitals from PySCF 2.15.1. Those are in def2-TZVP. The level with the largest share (97%) of the orbital that ωB97X-D3(BJ)'s ion lacks is moved to ωB97M-V's vertical ionisation energy, as is any that lies above that, and the others keep Hartree–Fock's energies, which are often too deep. The rates depend strongly on those levels, so they're rougher than the peak. It's the total over all the ions that a collision gives, but leaves out excitation followed by autoionisation. Orbitals of like energies are listed together. Atoms beyond Ne have that basis uncontracted, and SBKJC core potentials, after Huo and Kim (Chem. Phys. Lett. 319, 576). Ionisation from those cores is left out.", "on_G₀W₀'s_levels": "The same sum, on ωB97X-D3(BJ)'s orbitals in that basis, with their binding energies from PySCF's G₀W₀ (density-fitted, by analytic continuation), and with no level moved. Each estimates a band of the photoelectron spectrum, without spin–orbit coupling, though beyond about 20 eV a real band often breaks up into satellites. Levels that DFT puts deeper than 40 eV only keep DFT's energies, and are marked so. A level's make-up is Löwdin's, in the free atoms' orbitals.", "dipole_and_polarisability": "ωB97M-V without its VV10 term, in PySCF, with all electrons in x2c-TZVPPall and diffuse functions. The polarisability is the electronic part alone, from the dipole in small static fields."}, "checks_against_measurements": ["On 13 measured peak cross sections of main-group molecules (etchants, CO2 and halides of Si, Ga, Ge and Sn), BEB on Hartree–Fock's levels is off by a mean of 1.54 Å² (20.6%), and it misses the limits that were set beforehand (20% in values, 50% in their differences, and 85% of those with the right sign). Its mean signed error is -9.8%, and its largest is 3.71 Å². Its differences between related molecules are 38% off, and 10 of the 11 that are clearly not zero have the right sign. On those 13, BEB on G₀W₀'s levels is off by 22.7%, and misses the limits too. On 7 more (alcohols, oxides of nitrogen and C2H2), which are too few to judge, the two are off by 12.5% and 20.6%, or 16.1% and 19.5% with a rough value for SiMe4.", "The rates, and the cross sections away from the peak, aren't checked.", "On 240 measured photoelectron bands up to 20 eV, of 50 small closed-shell molecules with no metal (matched in order), G₀W₀ is off by a mean of 0.24 eV (1.6%) and at most 1.0 eV, which passes the limit of 3% that was set beforehand. On 58 measured first bands of closed shells, many with heavy atoms, G₀W₀ is off by a mean of 0.15 eV (1.3%) and at most 0.5 eV, which passes the limit of 3% that was set beforehand. Radicals' aren't checked.", "On 16 measured polarisabilities (of hydrides, halides, three metallocenes and OsO4), ωB97M-V is off by a mean of 0.31 Å³ (3.6%), which passes the limit of 6% that was set beforehand, as do its trends. It had no case like this one, so this counts as unchecked."], "vertical_ionisation_energy_eV": {"ωB97M-V": 11.08, "PBE0-D3(BJ)": 10.76, "r²SCAN-D4": 10.39, "B2GP-PLYP-D3(BJ)": 11.07, "CCSD(T)": 11.18}, "Hartree–Fock_orbitals_[binding_eV,kinetic_eV,electrons]": [[12.2, 54.1, 2, "moved to the ionisation energy"], [12.5, 21.7, 4], [13.8, 23.4, 2], [17.0, 93.9, 2], [17.4, 90.6, 4], [18.6, 84.5, 4], [21.0, 65.1, 2], [21.3, 75.3, 4], [25.4, 78.3, 2], [28.8, 14.3, 2], [43.6, 105.7, 4], [46.0, 92.2, 2], [311.6, 436.6, 2], [716.0, 1013.4, 6]], "BEB_cross_section_Å²": {"12 eV": 0.0673, "15 eV": 0.866, "20 eV": 2.55, "30 eV": 5.51, "50 eV": 8.37, "70 eV": 9.3, "100 eV": 9.46, "200 eV": 8.05, "500 eV": 5.03, "1000 eV": 3.14}, "its_peak": {"eV": 90, "Å²": 9.49}, "BEB_rate_coefficient_for_Maxwellian_electrons_m³_per_s": {"kT = 2 eV": {"value": 1.1e-16, "with_the_methods'_highest_and_lowest_ionisation_energies": [1.1e-16, 1.3e-16]}, "kT = 3 eV": {"value": 1.2e-15, "with_the_methods'_highest_and_lowest_ionisation_energies": [1.1e-15, 1.3e-15]}, "kT = 5 eV": {"value": 9.1e-15, "with_the_methods'_highest_and_lowest_ionisation_energies": [9e-15, 9.6e-15]}, "kT = 10 eV": {"value": 5.4e-14, "with_the_methods'_highest_and_lowest_ionisation_energies": [5.4e-14, 5.6e-14]}}, "on_G₀W₀'s_levels": {"G₀W₀_levels_[binding_eV,kinetic_eV,electrons,make-up]": [[11.3, 60.2, 2, "39% F 2p, 28% C 2p"], [12.0, 21.8, 4, "99% Cl 3p"], [13.2, 22.8, 2, "85% Cl 3p"], [14.7, 95.9, 2, "100% F 2p"], [15.3, 91.5, 4, "99% F 2p"], [16.3, 84.9, 4, "99% F 2p"], [18.6, 60.0, 2, "64% F 2p, 28% C 2p"], [19.4, 76.9, 4, "77% F 2p"], [22.8, 82.3, 2, "58% F 2p, 21% C 2s"], [24.5, 14.4, 2, "95% Cl 3s"], [37.4, 106.2, 4, "84% F 2s"], [39.7, 90.6, 2, "71% F 2s"], [285.1, 436.0, 2, "100% C 1s", "DFT's"], [674.2, 1012.8, 6, "100% F 1s", "DFT's"]], "BEB_cross_section_Å²": {"12 eV": 0.0512, "15 eV": 1.04, "20 eV": 3.15, "30 eV": 6.58, "50 eV": 9.69, "70 eV": 10.6, "100 eV": 10.7, "200 eV": 9.04, "500 eV": 5.61, "1000 eV": 3.49}, "its_peak": {"eV": 86, "Å²": 10.8}, "BEB_rate_coefficient_for_Maxwellian_electrons_m³_per_s": {"kT = 2 eV": 1.4e-16, "kT = 3 eV": 1.4e-15, "kT = 5 eV": 1.1e-14, "kT = 10 eV": 6.5e-14}, "agreement": "Its first level, at 11.28 eV, is 2% above ωB97M-V's vertical ionisation energy without its spin–orbit shift. Its peak is 14% above that on Hartree–Fock's levels, and its rate at kT = 3 eV is 23% above theirs."}, "in_ωB97M-V": {"dipole_moment_D": 0.9, "mean_polarisability_Å³": 7.78}, "atoms_in_ωB97X-D3(BJ)_Å": "Mg 0.000 0.000 0.000; F 1.143 -0.469 2.678; C 0.843 -1.187 1.552; F 0.021 -2.195 1.977; F 2.012 -1.802 1.196; Cl -0.857 1.218 -1.579", "run_times": ["ωB97X-D3(BJ) relaxations of a neutral species, with its vibrations, and its single points in four functionals and with spin–orbit coupling, and its ions at that structure, its Hartree–Fock orbitals and its dipole in small fields, in PySCF (6 atoms): 387 s on 4 vCPUs (AMD EPYC).", "ωB97X-D3(BJ) single points of a neutral and its cation, with the neutral's Hartree–Fock orbitals and G0W0 levels, in PySCF (6 atoms): 53 s on 4 vCPUs (AMD EPYC)."]}